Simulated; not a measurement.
{"material": "amorphous As₄₂Ga₈Se₃₉.₅Te₁₀.₅", "family": "chalcogenide glasses", "design": {"Ge": 0, "As": 42, "Sb": 0, "Si": 0, "Ga": 8, "chalcogens": {"Se": 79, "Te": 21}}, "nominal_atomic_percent": {"As": 42, "Ga": 8, "Se": 39.5, "Te": 10.5}, "method": "A learned potential (a NEP fitted to r²SCAN-D3) cooled 16 melts of about 400 atoms from 1400 K at 0.5 K/ps in LAMMPS. The melts were cooled under 0.1 GPa, which was then released. The densities and neighbours are the potential's, at 300 K, over the 16 that stayed amorphous. The mean coordination counts an atom's neighbours, which lie within 1.18 times the sum of the covalent radii. The neighbours are counted in the same way. The rest are means over small cells, which the potential quenched faster. r²SCAN-D3 in the DFT code relaxed the atoms without spin, in a cell whose volume the potential had set, and HSE06 was run on the result. A gap lies between a cell's highest filled and lowest empty levels at Γ. The gap without tail states leaves about four orbitals per hundred atoms out of each band. The formation energy is from the elements' crystals, with no correction. The quench is many orders of magnitude faster than any real melt's, and the glass has no hydrogen or pores, so a deposited film may be denser or lighter. This composition may crystallise or unmix when it is really melted. In tests r²SCAN-D3 lowered the potential's resting cells by 20 to 75 meV/atom, so the potential's structures are approximate.", "check_against_measurements": {"summary": "This method's density was compared with 44 bulk chalcogenide glasses. It was 5% low on average and 12% low at worst, and a change between any two was off by 4.4% (root mean square). Between like glasses of one series it did no better than keeping the volume of an atom constant. The error follows the composition, for a reason that is unchecked. Ge–As–Se glasses with at most 25% Ge and at least 60% Se were 6 to 10% too light and GeS₂ 12%, while selenides with 33 to 40% Ge were within 2%, glasses with Ga within about 3%, and tellurides 0 to 5% too light. The number density is the same quantity over the known mean mass, so it has the same errors. No deposited film was compared, and nor was any gap, formation energy or coordination number.", "properties": {"density": {"bar": "met", "least_change_taken_as_resolved": "13%"}, "number density": {"bar": "met", "least_change_taken_as_resolved": "13%"}}}, "density_g_per_cm3": {"mean": 4.582, "standard_error": 0.008}, "atoms_per_nm3": {"mean": 33.799, "standard_error": 0.056}, "mean_coordination": {"mean": 2.642, "standard_error": 0.003}, "formation_energy_ev_per_atom": {"mean": -0.084, "standard_error": 0.004}, "r2scan_gap_ev": {"mean": 0.496, "standard_error": 0.143}, "r2scan_gap_without_tail_states_ev": {"mean": 1.403, "standard_error": 0.037}, "hse06_gap_ev": {"mean": 0.754, "standard_error": 0.197}, "hse06_gap_without_tail_states_ev": {"mean": 1.831, "standard_error": 0.044}, "each_glass_density_g_per_cm3": [4.599, 4.579, 4.562, 4.59, 4.595, 4.536, 4.523, 4.596, 4.595, 4.63, 4.606, 4.577, 4.554, 4.607, 4.614, 4.545], "neighbours": {"As": {"As": {"number": 1.376, "distance_angstrom": 2.52}, "Ga": {"number": 0.016, "distance_angstrom": 2.507}, "Se": {"number": 1.254, "distance_angstrom": 2.427}, "Te": {"number": 0.376, "distance_angstrom": 2.672}}, "Ga": {"As": {"number": 0.082, "distance_angstrom": 2.507}, "Ga": {"number": 0.004, "distance_angstrom": 2.838}, "Se": {"number": 3.596, "distance_angstrom": 2.435}, "Te": {"number": 0.32, "distance_angstrom": 2.656}}, "Se": {"As": {"number": 1.333, "distance_angstrom": 2.427}, "Ga": {"number": 0.728, "distance_angstrom": 2.435}, "Se": {"number": 0.001, "distance_angstrom": 2.415}, "Te": {"number": 0.034, "distance_angstrom": 2.606}}, "Te": {"As": {"number": 1.503, "distance_angstrom": 2.672}, "Ga": {"number": 0.244, "distance_angstrom": 2.656}, "Se": {"number": 0.126, "distance_angstrom": 2.606}, "Te": {"number": 0.268, "distance_angstrom": 2.832}}}, "small_cells": {"asked": 6, "relaxed": 6, "with_hse06": 6, "whose_relaxation_ended_early": 0, "with_crystalline_order": 0}, "run_times": ["a learned potential's quench at 0.5 K/ps in LAMMPS, 4 melts to a run, 4 runs (400 atoms): 4,724 to 5,536 s each on 4 vCPUs (AMD EPYC, Intel Xeon).", "a learned potential's quench of 6 small cells in LAMMPS (81 atoms): 201 s on 4 vCPUs (Intel Xeon).", "r²SCAN-D3 relaxation, 6 runs (79 to 81 atoms): 133 to 401 s each on 16 vCPUs (AMD EPYC, Intel Xeon).", "r²SCAN-D3 single point, 6 runs (79 to 81 atoms): 10 to 28 s each on 16 vCPUs (AMD EPYC, Intel Xeon).", "HSE06 single point, 6 runs (79 to 81 atoms): 30 to 56 s each on 16 vCPUs (AMD EPYC, Intel Xeon)."]}